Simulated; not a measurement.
{"formula": "Cu2C11N2H9SI2", "space_group": "P-1", "property": "a calculation that gave no result", "of": {"calculation": "the peeling of one layer"}, "method": {"name": "the peeling of one layer, for the crystal as relaxed in r²SCAN+rVV10", "program": "The DFT code for the ground state"}, "notes": ["The remaining notes are on the crystal's structure and ground state.", "r²SCAN binds monovalent Cu in halides too weakly against divalent Cu and the metal, by 0.3 to 0.5 eV for each Cu atom in our tests against measurement. So it makes the real CuCl, CuBr and CuI unstable, and halides with less Cu too stable.", "r²SCAN+rVV10 puts Cu's and Ag's filled d levels too high, so such a compound's gap is typically 0.6 to 1.1 eV too narrow, and can close."], "structure": {"cell": {"a": 7.487, "b": 8.33, "c": 11.498, "alpha": 94.72, "beta": 103.22, "gamma": 92.93}, "sites": [["N", "2i", 0.1047, 0.3233, 0.1758], ["N", "2i", 0.3898, 0.482, 0.2207], ["H", "2i", 0.0572, 0.6482, 0.7023], ["H", "2i", 0.0519, 0.2078, 0.5886], ["H", "2i", 0.0973, 0.0484, 0.4056], ["H", "2i", 0.1577, 0.559, 0.4343], ["H", "2i", 0.3046, 0.394, 0.7114], ["H", "2i", 0.3523, 0.7418, 0.5279], ["H", "2i", 0.398, 0.0734, 0.3516], ["H", "2i", 0.3906, 0.601, 0.9045], ["H", "2i", 0.4411, 0.6525, 0.0623], ["Cu", "2i", 0.0345, 0.8806, 0.9146], ["Cu", "2i", 0.3546, 0.0414, 0.0329], ["C", "2i", 0.071, 0.3935, 0.2773], ["C", "2i", 0.1818, 0.2201, 0.5622], ["C", "2i", 0.1914, 0.5085, 0.3531], ["C", "2i", 0.2079, 0.1294, 0.461], ["C", "2i", 0.2631, 0.3797, 0.1513], ["C", "2i", 0.323, 0.325, 0.6315], ["C", "2i", 0.3589, 0.5476, 0.3243], ["C", "2i", 0.3764, 0.1444, 0.4297], ["C", "2i", 0.4824, 0.7502, 0.5017], ["C", "2i", 0.4869, 0.5875, 0.9892], ["C", "2i", 0.493, 0.3415, 0.6003], ["S", "2i", 0.2962, 0.3049, 0.0103], ["I", "2i", 0.1623, 0.8682, 0.1458], ["I", "2i", 0.3167, 0.9276, 0.8078]], "relaxed_in": "r²SCAN+rVV10", "starting_structure": "a measured one from the Crystallography Open Database"}, "ground_state": {"method": "r²SCAN+rVV10", "program": "dft", "energy_above_hull_meV_per_atom": 238, "magnetic_order": "none"}, "notes_on_the_results": {"notes": ["The crystal's layers are hooked into each other, so they can't be taken apart."]}}